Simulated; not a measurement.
{"formula": "InSe", "space_group": "R3m", "property": "a dopant's or impurity's charge states, levels and formation energy", "of": {"defect": "interstitial Ru"}, "series": ["Guests between the atoms in InSe (R3m)", "Ru between the atoms in different crystals"], "results": {"r²SCAN+rVV10": {"method": {"name": "r²SCAN+rVV10 supercell at one k-point, searched from several starting structures in PBEsol, corrected for its size, and set against HSE06's band edges, with the energies of the states that are stable or nearly so from a larger supercell of 128 atoms at four k-points", "program": "VASP 6.6.1 for the supercells and the alignment of the band edges, and our DFT code for the host's permittivities, gap in HSE06 and competing phases, with our own scripts for the search, the relaxations and the size correction", "known_error": "As it's run here, against 10 measured levels of interstitials (all in Si or Ge), this method was 0.08 eV off on average, or 7% of the gap (18% at worst), where guessing mid-gap is 27% off. Any that it didn't find in the gap (2) count as at its edge. That passed our mark. As it's run here, against 33 measured levels of 4d and 5d metals on a site (21 in Si or Ge), this method was 0.18 eV off on average, or 14% of the gap (35% at worst), and mostly too high, where guessing mid-gap is 26% off. Any that it didn't find in the gap (5) count as at its edge. That passed our mark. The tests of the method as it's run here weren't blind: the calculation, and our rules for which values count, were refined after results on those cases had been seen, though nothing was fitted to them. Formation energies were checked only for 8 interstitial 3d metals in Si, and were 0.43 eV (16%) from measured ones on average, and mostly too low.", "formation_energies": "They are VASP's, all lowered by 0.06 eV, which is our DFT code's difference from it on single points at a charge of 0, each with its own elements. That is because VASP's PAW files here are lighter."}, "values": {"host_band_gap_in_HSE06_eV": 1.16, "stable_charges": [1, 0, -1], "transition_levels": [{"charges": "+1/0", "above_valence_band_eV": 0.14, "below_conduction_band_eV": 1.02}, {"charges": "0/-1", "above_valence_band_eV": 1.15, "below_conduction_band_eV": 0.0}], "formation_energy_with_fermi_level_at_valence_band_top_eV": {"+2": 2.25, "+1": 1.79, "0": 1.93, "-1": 3.08, "-2": 4.98}, "formation_energy_with_fermi_level_in_mid_gap_eV": 1.93, "growth_for_these_energies": {"favours_the_defect": "most", "chemical_potentials_from_elements_at_0_K_eV": {"Ru": 0.0}, "in_equilibrium_with": ["elemental Ru"]}, "unpaired_electrons": {"+1": 1, "0": 0, "-1": 1}}, "bader_charges": {"method": "Bader's partition of r²SCAN+rVV10's density in our DFT code, on VASP's structures and spins, in units of e. They are usually much smaller than formal charges.", "by_the_cell's_charge": {"+1": {"guest": -0.36, "nearest_neighbours": [{"element": "In", "count": 6, "mean_charge": 0.84, "in_the_perfect_crystal": 0.77}, {"element": "Se", "count": 2, "mean_charge": -0.67, "in_the_perfect_crystal": -0.77}]}, "0": {"guest": -0.56, "nearest_neighbours": [{"element": "In", "count": 6, "mean_charge": 0.82, "in_the_perfect_crystal": 0.77}, {"element": "Se", "count": 2, "mean_charge": -0.7, "in_the_perfect_crystal": -0.77}]}, "−1": {"guest": -0.61, "nearest_neighbours": [{"element": "In", "count": 6, "mean_charge": 0.77, "in_the_perfect_crystal": 0.77}, {"element": "Se", "count": 2, "mean_charge": -0.73, "in_the_perfect_crystal": -0.77}]}}}, "second_code": {"method": "Our DFT code repeated the stable states in r²SCAN+rVV10 as single points on VASP's structures and spins, with its own PAW files and its own energies of the elements. It then searched each for a lower electronic state, with the spin free and the atoms held. The structures, the band edges, any change in a larger supercell and any hydrogen-like estimate are taken from the first calculation, so those aren't checked.", "levels_above_valence_band": {"(+1/0)": {"VASP_eV": 0.14, "dft_eV": 0.14, "difference_as_percent_of_the_gap": 0.3}, "(0/−1)": {"VASP_eV": 1.15, "dft_eV": 1.15, "difference_as_percent_of_the_gap": 0.0}}, "formation_energy_from_the_elements_in_mid_gap": {"VASP_eV": 1.99, "dft_eV": 1.93, "difference_as_percent": -3.0}, "search_by_charge": {"+1": "It found no state more than 0.05 eV lower.", "0": "It found no state more than 0.05 eV lower.", "−1": "It found no state more than 0.05 eV lower."}}, "g0w0": {"method": "Our DFT code ran G₀W₀ from r²SCAN, without spin–orbit coupling, on the host's own cell, with a k-mesh of 7×7×3, and on the defect's closed shells, with the supercell's 48 sites and one k-point. A closed shell's quasiparticle gives the level with the atoms held, and our own code corrects that for the cell's size, taking its charge as a point. VASP's energy of the relaxation that follows is added where an electron leaves, and subtracted where one arrives. A level that takes several electrons at once is the mean of its steps. These levels weren't converged in the cell's size or checked against measurements, and a d or f level can depend strongly on the functional from which G₀W₀ starts.", "host's_gap_eV": 1.38, "levels": {"(+1/0)": {"r²SCAN+rVV10's_level_as_percent_of_HSE06's_gap": 12, "G₀W₀'s_level_above_its_valence_band_eV": 0.32, "as_percent_of_its_gap": 23, "steps": [{"from_charge": 0, "to_charge": 1, "G₀W₀'s_level_with_the_atoms_held_eV": 0.12, "r²SCAN+rVV10's_relaxation_energy_eV": 0.24, "change_in_a_larger_supercell_eV": -0.04}]}, "(0/−1)": {"r²SCAN+rVV10's_level_as_percent_of_HSE06's_gap": 100, "G₀W₀'s_level_above_its_valence_band_eV": 1.41, "as_percent_of_its_gap": 102, "steps": [{"from_charge": 0, "to_charge": -1, "G₀W₀'s_level_with_the_atoms_held_eV": 1.57, "r²SCAN+rVV10's_relaxation_energy_eV": 0.14, "change_in_a_larger_supercell_eV": -0.01}]}}}}, "HSE06": {"method": {"name": "HSE06 supercell at one k-point, with the atoms relaxed from where r²SCAN+rVV10 left them after a search in PBEsol, and corrected for its size, with r²SCAN+rVV10's changes of energy in a larger supercell of 128 atoms at four k-points", "program": "Our DFT code, after the semilocal runs in VASP 6.6.1, with our own scripts for the search, the relaxations and the size correction", "known_error": "As it's run here, against 9 measured levels of interstitials (all in Si or Ge), this method was 0.13 eV off on average, or 12% of the gap (28% at worst), where guessing mid-gap is 26% off. Any that it didn't find in the gap (2) count as at its edge. That missed our pass mark, since it lacked over a fifth of the levels. It gave no value for 1 more. As it's run here, against 33 measured levels of 4d and 5d metals on a site (21 in Si or Ge), this method was 0.12 eV off on average, or 10% of the gap (32% at worst), and mostly too high, where guessing mid-gap is 26% off. Any that it didn't find in the gap (6) count as at its edge. That passed our mark. The tests of the method as it's run here weren't blind: the calculation, and our rules for which values count, were refined after results on those cases had been seen, though nothing was fitted to them."}, "values": {"host_band_gap_eV": 1.15, "stable_charges": [1, 0], "transition_levels": [{"charges": "+1/0", "above_valence_band_eV": 0.18, "below_conduction_band_eV": 0.96}], "capture_of_a_carrier": {"check_of_the_relaxation_energy": {"method": "r²SCAN+rVV10 in VASP, on its own structures, corrected for each cell's size", "in_the_first_supercell_at_one_k_point_eV": 0.21, "in_128_atoms_with_four_k_points_eV": 0.23}, "charge_before": 1, "captures": "electron", "zero_phonon_line_eV": 0.96, "relaxation_energy_eV": 0.25, "mean_phonon_energy_meV": 20, "huang_rhys_factor": 12.2, "classical_barrier_to_nonradiative_capture_eV": 0.52, "emission_peak_if_radiative_eV": 0.72, "emission_width_at_300_K_eV": 0.27}}}, "DD-RSH-CAM": {"method": {"name": "DD-RSH-CAM supercell at one k-point, with the atoms relaxed from where r²SCAN+rVV10 left them after a search in PBEsol, and corrected for its size, with r²SCAN+rVV10's changes of energy in a larger supercell of 128 atoms at four k-points", "program": "Our DFT code, after the semilocal runs in VASP 6.6.1, with our own scripts for the search, the relaxations and the size correction", "known_error": "As it's run here, against 9 measured levels of interstitials (all in Si or Ge), this method was 0.23 eV off on average, or 20% of the gap (54% at worst), and mostly too high, where guessing mid-gap is 26% off. Any that it didn't find in the gap (2) count as at its edge. That missed our pass mark, since it lacked over a fifth of the levels. It gave no value for 1 more. As it's run here, against 31 measured levels of 4d and 5d metals on a site (21 in Si or Ge), this method was 0.17 eV off on average, or 13% of the gap (32% at worst), and mostly too high, where guessing mid-gap is 25% off. Any that it didn't find in the gap (6) count as at its edge. That passed our mark. It gave no value for 2 more. The tests of the method as it's run here weren't blind: the calculation, and our rules for which values count, were refined after results on those cases had been seen, though nothing was fitted to them."}, "values": {"host_band_gap_eV": 1.45, "stable_charges": [1, 0, -1], "transition_levels": [{"charges": "+1/0", "above_valence_band_eV": 0.45, "below_conduction_band_eV": 1.0}, {"charges": "0/-1", "above_valence_band_eV": 1.24, "below_conduction_band_eV": 0.21}], "capture_of_a_carrier": {"check_of_the_relaxation_energy": {"method": "r²SCAN+rVV10 in VASP, on its own structures, corrected for each cell's size", "in_the_first_supercell_at_one_k_point_eV": 0.21, "in_128_atoms_with_four_k_points_eV": 0.23}, "charge_before": 1, "captures": "electron", "zero_phonon_line_eV": 1.0, "relaxation_energy_eV": 0.25, "mean_phonon_energy_meV": 20, "huang_rhys_factor": 12.6, "classical_barrier_to_nonradiative_capture_eV": 0.55, "emission_peak_if_radiative_eV": 0.74, "emission_width_at_300_K_eV": 0.28}}}}, "agreement": "The functionals r²SCAN+rVV10, HSE06 and DD-RSH-CAM agree that this defect can turn positive (a donor level), but not on whether it can also turn negative (an acceptor level): in r²SCAN+rVV10 and DD-RSH-CAM it is stable at a charge of +1, 0 and −1; in HSE06 at +1 and 0. A level counts here however deep it is, and needn't dope the crystal. Of the levels that can be compared, (+1/0) differs most: r²SCAN+rVV10, HSE06 and DD-RSH-CAM put it 12%, 16% and 31% of the way up their gaps, and differ by 19% of the gap. These results aren't independent: the hybrids start from r²SCAN+rVV10's structures and spins, or from each other's, and try no other charge, and r²SCAN+rVV10 takes HSE06's band edges.", "formation_energy_from_the_elements_in_mid_gap": {"about": "The guest comes from its element at 0 K, and any atom that it replaces returns to its own, so no compound limits their chemical potentials. The Fermi level is in the middle of HSE06's gap, and each method has its own lowest charge there. The elements have r²SCAN's structures and magnetic orders in each method, but for weak moments and moves worth under 0.05 eV, and any change that r²SCAN found in a larger supercell is added in each. Unless it's noted otherwise, the r²SCAN and rev-vdW-DF2 values are VASP's, shifted by our DFT code's difference from it on single points in r²SCAN. The HSE06 value comes from the same code and supercells as its levels, with no dispersion forces. The rev-vdW-DF2 value comes from single points in VASP on r²SCAN's structures and spins, at each charge within 0.5 eV of the lowest in r²SCAN. HSE06's and rev-vdW-DF2's formation energies haven't been checked against measurements. HSE06's value rests on elemental Ru, and a hybrid is poorly suited to a metal with partly filled d bands.", "r²SCAN+rVV10": {"program": "VASP, shifted towards our DFT code", "charge": 0, "energy_eV": 1.93}, "HSE06": {"program": "our DFT code", "charge": 0, "energy_eV": 1.55, "by_charge_with_fermi_level_at_valence_band_top_eV": {"+1": 1.37, "0": 1.55}}, "rev-vdW-DF2": {"program": "VASP, shifted towards our DFT code", "charge": 0, "energy_eV": 1.99}, "agreement": {"on_the_sign": "they agree", "spread_eV": 0.44, "spread_as_percent_of_the_mean_size": 24}}, "explaining_quantities": {"about": "These are for the first supercell, and the charges that came out stable, except those whose energy is only an estimate. Each functional relaxes from the last one's structure, and stops once it's predicted to gain under 8 meV more (16 in r²SCAN, after its first step), so distances may be a few hundredths of an Å off its own minimum, or still the last one's. One k-point can split bonds that should be equal, by as much as 6% for a soft centre in a narrow gap, and so a splitting of that size doesn't show a real distortion. A guest's move off its site may be false too. Orbitals are Kohn–Sham ones at the supercell's one k-point, which misses the band edges, and count from that functional's own valence-band top with no correction for the cell's charge, so they aren't transition levels. The nearest atoms needn't all be bonded.", "host_band_edges_on_r²SCAN+rVV10's_structure_with_the_mean_potentials_aligned": {"r²SCAN+rVV10": {"valence_band_top_eV": 0.0, "conduction_band_bottom_eV": 0.79}, "HSE06": {"valence_band_top_eV": -0.2, "conduction_band_bottom_eV": 0.96}}, "host_static_permittivity_in_r²SCAN_principal_values": [7.6, 10.7, 10.7], "r²SCAN+rVV10": {"moments_and_shares": "within VASP's atomic spheres", "by_charge": {"+1": {"nearest_atoms_Å": {"In": [2.75, 2.75, 2.75, 2.75, 2.76, 2.76], "Se": [2.77, 2.78]}, "largest_move_of_a_host_atom_Å": 0.12, "the_cell's_moment_μB": 1, "moment_on_the_guest_μB": 0.81, "highest_filled_orbital": {"eV": -0.38, "percent_on_the_guest": 12}, "lowest_empty_orbital": {"eV": 0.3, "percent_on_the_guest": 71}}, "0": {"no_atom_moved_in_this_functional": true, "nearest_atoms_Å": {"In": [2.7, 2.7, 2.7, 2.7, 2.71, 2.71], "Se": [2.79, 2.8]}, "largest_move_of_a_host_atom_Å": 0.13, "the_cell's_moment_μB": 0, "highest_filled_orbital": {"eV": -0.05, "percent_on_the_guest": 63}, "lowest_empty_orbital": {"eV": 0.91, "percent_on_the_guest": 51}}, "-1": {"no_atom_moved_in_this_functional": true, "nearest_atoms_Å": {"In": [2.69, 2.69, 2.69, 2.69, 2.7, 2.7], "Se": [2.83, 2.83]}, "largest_move_of_a_host_atom_Å": 0.16, "the_cell's_moment_μB": 1, "moment_on_the_guest_μB": 0.65, "highest_filled_orbital": {"eV": 0.75, "percent_on_the_guest": 48}, "lowest_empty_orbital": {"eV": 1.42, "percent_on_the_guest": 45}}}}, "HSE06": {"moments_and_shares": "Hirshfeld's and Voronoi's, in our DFT code", "by_charge": {"+1": {"nearest_atoms_Å": {"Se": [2.73, 2.74], "In": [2.75, 2.75, 2.75, 2.75, 2.77, 2.78]}, "largest_move_of_a_host_atom_Å": 0.13, "the_cell's_moment_μB": 1, "moment_on_the_guest_μB": 0.86, "highest_filled_orbital": {"eV": -0.38, "percent_on_the_guest": 5}, "lowest_empty_orbital": {"eV": 1.0, "percent_on_the_guest": 54}}, "0": {"no_atom_moved_in_this_functional": true, "nearest_atoms_Å": {"In": [2.7, 2.7, 2.7, 2.7, 2.71, 2.71], "Se": [2.77, 2.77]}, "largest_move_of_a_host_atom_Å": 0.13, "the_cell's_moment_μB": 0, "highest_filled_orbital": {"eV": -0.18, "percent_on_the_guest": 33}, "lowest_empty_orbital": {"eV": 1.46, "percent_on_the_guest": 32}}}}, "DD-RSH-CAM": {"moments_and_shares": "Hirshfeld's and Voronoi's, in our DFT code", "by_charge": {"+1": {"nearest_atoms_Å": {"Se": [2.72, 2.73], "In": [2.76, 2.77, 2.77, 2.77, 2.79, 2.79]}, "largest_move_of_a_host_atom_Å": 0.13, "the_cell's_moment_μB": 1, "moment_on_the_guest_μB": 1.01, "highest_filled_orbital": {"eV": -0.39, "percent_on_the_guest": 4}, "lowest_empty_orbital": {"eV": 1.26, "percent_on_the_guest": 25}}, "0": {"nearest_atoms_Å": {"In": [2.71, 2.71, 2.71, 2.71, 2.72, 2.72], "Se": [2.76, 2.76]}, "largest_move_of_a_host_atom_Å": 0.11, "the_cell's_moment_μB": 0, "highest_filled_orbital": {"eV": -0.24, "percent_on_the_guest": 25}, "lowest_empty_orbital": {"eV": 1.83, "percent_on_the_guest": 28}}, "-1": {"nearest_atoms_Å": {"In": [2.66, 2.66, 2.66, 2.66, 2.66, 2.66], "Se": [2.99, 2.99]}, "largest_move_of_a_host_atom_Å": 0.33, "the_cell's_moment_μB": 1, "moment_on_the_guest_μB": 0.96, "highest_filled_orbital": {"eV": 0.29, "percent_on_the_guest": 20}, "lowest_empty_orbital": {"eV": 2.28, "percent_on_the_guest": 2}}}}}, "structure": {"host": {"relaxed_in": "r²SCAN+rVV10", "relaxed_by": "our DFT code", "cell": {"a": 4.019, "c": 25.252}, "sites": [["In", "3a", 0, 0, 0], ["In", "3a", 0, 0, 0.1103], ["Se", "3a", 0, 0, 0.2832], ["Se", "3a", 0, 0, 0.4938]], "starting_structure": "a calculated one from the Materials Project"}, "defect_in_r²SCAN+rVV10": {"supercell_vectors_Å": [[-8.038, 2.32, -8.417], [-2.01, -8.122, -8.417], [-10.048, 1.16, 8.417]], "the_16_nearest_atoms_from_the_guest_by_charge_Å": {"+1": [["In", 1.92, 1.29, -1.48], ["In", 1.93, 1.27, 1.48], ["In", -0.14, -2.32, -1.48], ["In", -0.13, -2.31, 1.48], ["In", -2.02, 1.18, 1.47], ["In", -2.03, 1.18, -1.46], ["Se", -0.03, 0.02, -2.77], ["Se", -0.03, 0.02, 2.78], ["Se", 3.94, 0.08, -2.63], ["In", 3.93, -2.26, -1.38], ["Se", 1.92, -3.45, -2.63], ["In", 3.94, -2.27, 1.39], ["Se", 3.95, 0.07, 2.64], ["Se", 1.92, -3.45, 2.65], ["Se", -4.08, 0.06, 2.64], ["Se", -4.09, 0.06, -2.63]], "0": [["In", 0.0, -2.28, -1.44], ["In", 1.99, 1.14, 1.43], ["In", -0.02, -2.28, 1.44], ["In", -1.98, 1.14, 1.44], ["In", -1.99, 1.14, -1.44], ["In", 1.98, 1.15, -1.45], ["Se", 0.01, 0.01, 2.79], ["Se", 0.0, 0.01, -2.8], ["In", -3.98, -2.31, 1.39], ["In", -3.99, -2.31, -1.39], ["In", 3.99, -2.31, 1.38], ["In", 0.0, 4.61, 1.39], ["In", 3.99, -2.31, -1.4], ["In", 0.0, 4.62, -1.39], ["Se", 2.0, -3.49, 2.67], ["Se", -2.02, 3.48, -2.67]], "-1": [["In", -1.97, 1.14, 1.42], ["In", -0.02, -2.29, 1.42], ["In", 0.0, -2.28, -1.43], ["In", 1.99, 1.14, 1.41], ["In", 1.97, 1.16, -1.43], ["In", -2.0, 1.14, -1.42], ["Se", 0.01, 0.0, 2.83], ["Se", -0.01, 0.01, -2.83], ["In", -3.97, -2.3, 1.38], ["In", 3.97, -2.3, 1.39], ["In", 0.01, 4.59, 1.39], ["In", 3.97, -2.3, -1.4], ["In", -3.98, -2.3, -1.4], ["In", 0.0, 4.6, -1.4], ["Se", 2.0, -3.48, 2.69], ["Se", -2.01, 3.48, 2.68]]}}}, "notes": {"on all the methods": ["Charges from +4 to −2 were calculated, in a supercell of 48 atoms whose images lie 11.9 Å apart. There, at one mean-value k-point, away from Γ, VASP relaxed 96 defect structures with PBEsol, and then, with r²SCAN+rVV10, the best at each charge that the defect held. A relaxation stops, often at its first step in the second functional, once it is predicted to gain under 4 meV more in the first or 8 meV in the second (16 after its first step), and that gain is counted. One that runs out of steps may have up to 50 meV left. The size correction (after Kumagai and Oba) uses a static permittivity of 7.6 to 10.7 by axis. Of the structures in PBEsol, 48 began from random places, at charges of +2, +1, 0 and −1. Where PBEsol left other forms near the best there, the lowest few were relaxed in r²SCAN+rVV10 too. Last, six in PBEsol began from the best structure of a nearby charge. That stage found no clearly lower state that is counted. Since the first supercell's size can decide between close structures, two more of them, at a charge of −1, were relaxed in r²SCAN+rVV10 in a larger one too. No clearly lower state came of that.", "Only its likeliest places and some random ones were calculated, so a lower one may have been missed.", "A guest that takes a host atom's site, and leaves that atom between the others, can count as this defect too, but the search often misses such forms. The values aren't compared with those of the two as separate defects, which may cost less.", "Only the nearest neighbours are listed, so longer bonds may be left out.", "Every value leaves out spin–orbit coupling, which in r²SCAN+rVV10 narrows the host's gap by 0.02 eV (3%).", "The host was relaxed with its symmetry kept. On a coarser k-mesh that both codes took, VASP's gap with the supercell's PAW files differs from our DFT code's in HSE06 by −0.017 eV (−1.5%), and in DD-RSH-CAM by −0.008 eV (−0.5%).", "DD-RSH-CAM's share of exact exchange comes from the electronic permittivity in r²SCAN, and wasn't made self-consistent. Fitted to the screening in the random-phase approximation on r²SCAN's bands, its inverse range is 1.18 Å⁻¹.", "The search can still miss a lower structure. In 91 settled defects of a random sample, twelve further random starting structures at each charge that they held lowered the least energy at some Fermi level by over 0.1 eV in 11, in r²SCAN's first supercell. The median of those falls was 0.4 eV (17% of the gap), and the largest 1.9 eV. Counting unstable charges too, 27 of 424 states fell by over 0.1 eV. This record's values include no such further random structures.", "To scale any error here, 0.1 eV is 8.7% of this crystal's gap in HSE06. The tests and other runs of ours that the methods' notes cite mostly used earlier builds of the programs."], "on r²SCAN+rVV10": ["Aligned by the mean electrostatic potential, HSE06's valence-band top lies 0.20 eV below r²SCAN+rVV10's, and its conduction-band bottom 0.17 eV above r²SCAN+rVV10's, whose gap is 0.79 eV with the supercell's settings. Unless it is said below, a deep level stays put while those edges move, so its depth changes by that edge's shift.", "With r²SCAN+rVV10, VASP also relaxed the states that are stable or nearly so in a larger supercell, of 128 atoms whose images lie 16.1 Å apart, and corrected them likewise. That changed their energies by +0.09 eV at +1, +0.05 eV at 0 and +0.04 eV at −1. In that cell they and the perfect crystal were last relaxed with four k-points in place of one, which by itself changed their energies by up to 0.02 eV. The results include those changes, while the structures are the first cell's. Any other charge takes the change of the nearest one that was repeated. Counting from the valence-band top, the first cell alone gave (+1/0) at 0.18 eV.", "At a charge of +1, with one unpaired electron and 79% of the atoms' spin on one Ru, it has 6 In at 2.75 Å and 2 Se at 2.78 Å. At a charge of 0, it has 6 In at 2.70 Å and 2 Se at 2.80 Å. At a charge of −1, with one unpaired electron and 75% of the atoms' spin on one Ru, it has 6 In at 2.69 Å and 2 Se at 2.83 Å.", "At a charge of +2 it or the atoms near it can rearrange, but the best such structure that was found misses being stable by 0.46 eV where it comes nearest: it has 6 Se at 2.60 to 2.67 Å and 1 In at 2.98 Å.", "Where Ru has a partly filled d or f shell, its levels are less sure, since r²SCAN misplaces such a shell.", "These numbers aren't settled, and are only for information. With the Fermi level at the valence-band top, the formation energy came out at 4.38 eV at a charge of +4.", "With the Fermi level at the valence-band top, the formation energy is 3.63 eV at a charge of +3. By these runs that charge is never stable, and in a larger cell the defect may not keep it.", "At a charge of −2, where it isn't stable, the last carriers may be the band's own, which only so small a cell holds near the defect. The level (+1/0) lies inside r²SCAN's own valence band, and would leave the gap if it moved with that edge to HSE06's. The level (0/−1) lies inside r²SCAN's own conduction band, and would leave the gap if it moved with that edge to HSE06's. The level (0/−1) lies so near the conduction-band bottom that the charge −1 may not be stable.", "The chemical potentials rest on energies at 0 K in r²SCAN+rVV10, by our DFT code, of the elements, the host and any competing phases, each relaxed within its symmetry and searched for lower magnetic states in small cells. Those phases were picked from lists of known and predicted crystals by earlier calculations and learned potentials' estimates, so one may have been missed. Unmeasured cells that seem to be only the host with a little of the guest weren't counted."], "on HSE06": ["Our DFT code then relaxed the perfect cell and seven of the defect's structures in HSE06, on the same lattice but without dispersion forces. The perfect cell's atoms moved by up to 0.02 Å, which gained 0.04 eV, and the defect's structures were given the same moves beforehand. The valence-band top and the gap of 1.15 eV are HSE06's by our DFT code for the crystal's own cell, whose atoms were relaxed likewise, but on a k-mesh and with its symmetry kept. That narrowed the gap by 0.01 eV.", "At each structure's end our DFT code searched for a lower electronic state, with the net spin free. The atoms were held in that search, so it can miss a state that is lower only once they have moved. For the states that count it found none more than 0.03 eV lower.", "With r²SCAN+rVV10, VASP also relaxed the states that are stable or nearly so in a larger supercell, of 128 atoms whose images lie 16.1 Å apart, and corrected them likewise. That changed their energies by +0.09 eV at +1, +0.05 eV at 0 and +0.04 eV at −1. In that cell they and the perfect crystal were last relaxed with four k-points in place of one, which by itself changed their energies by up to 0.02 eV. HSE06 wasn't run in that cell, and its energies at those charges are given the same changes. Any other charge takes the change of the nearest one that was repeated.", "As the Fermi level rises through the gap, the defect's charge goes from +1 to 0. (+1/0) lies 0.18 eV above the valence-band top and 0.96 eV below the conduction-band bottom. No negative state was found to be stable in the gap (though the crossing (0/−1) lies only 0.05 eV inside the conduction band).", "Counting from the valence-band top, the study from r²SCAN+rVV10's energies, in HSE06's gap of 1.16 eV on r²SCAN's structure, has (+1/0) at 0.14 eV; (0/−1) at 1.15 eV.", "At a charge of +1, with one unpaired electron and 73% of the atoms' spin on one Ru, it has 2 Se at 2.74 Å and 6 In at 2.76 Å. At a charge of 0, it has 6 In at 2.70 Å and 2 Se at 2.77 Å.", "At a charge of +2 it can rearrange, but the best such structure that was found misses being stable by 0.36 eV where it comes nearest: it has 6 Se at 2.61 to 2.67 Å and 1 In at 3.02 Å.", "The defect's own relaxation in HSE06 gained 0.02 eV at +4, 0.01 eV at +3, 0.02 eV at +2, 0.01 eV at +1, 0.00 eV at 0, 0.06 eV at −1 and 0.00 eV at −2.", "At a charge of +1 the defect can capture an electron from the conduction-band bottom, which frees 0.96 eV. The atoms then move, by 3.6 amu^½ Å in mass-weighted distance, and give 0.25 eV to phonons, so the emission peaks at 0.72 eV. Of that relaxation, 0.06 eV is the correction for the cell's size, mostly for the ions' polarisation beyond it. The motion and its forces are only those within the cell. By the forces that set off that motion, the phonons' mean energy is 20 meV, and so the Huang–Rhys factor is 12. That makes the band 0.17 eV wide at half its height in the cold, and 0.27 eV at 300 K. The two states' parabolas cross 0.52 eV up, which is the classical barrier to capture without light. Any error in HSE06's gap passes into these energies. Stiff modes rule the phonons' mean energy, so the Huang–Rhys factor is a lower bound. This isn't the light of a transition within Ru's own d or f shells, which wasn't calculated. This hybrid's light, as it's calculated here, wasn't checked against measurement.", "Where Ru has a partly filled d or f shell, its levels are less sure, since its starting structures and spins come from semilocal functionals, and a hybrid too can misplace such a shell."], "on DD-RSH-CAM": ["Our DFT code then relaxed the perfect cell and seven of the defect's structures in DD-RSH-CAM, on the same lattice but without dispersion forces. The perfect cell's atoms moved by up to 0.01 Å, which gained 0.04 eV, and the defect's structures were given the same moves beforehand. The valence-band top and the gap of 1.45 eV are DD-RSH-CAM's by our DFT code for the crystal's own cell, whose atoms were relaxed likewise, but on a k-mesh and with its symmetry kept. That narrowed the gap by 0.03 eV. DD-RSH-CAM's share of exact exchange falls from 100% at short range to 14% at long range, which is the inverse of the crystal's electronic permittivity, and is half way between at 0.4 Å.", "At each structure's end our DFT code searched for a lower electronic state, with the net spin free. The atoms were held in that search, so it can miss a state that is lower only once they have moved. For the states that count it found none more than 0.03 eV lower.", "With r²SCAN+rVV10, VASP also relaxed the states that are stable or nearly so in a larger supercell, of 128 atoms whose images lie 16.1 Å apart, and corrected them likewise. That changed their energies by +0.09 eV at +1, +0.05 eV at 0 and +0.04 eV at −1. In that cell they and the perfect crystal were last relaxed with four k-points in place of one, which by itself changed their energies by up to 0.02 eV. DD-RSH-CAM wasn't run in that cell, and its energies at those charges are given the same changes. Any other charge takes the change of the nearest one that was repeated.", "As the Fermi level rises through the gap, the defect's charge goes from +1 to 0, then −1. (+1/0) lies 0.45 eV above the valence-band top and 1.00 eV below the conduction-band bottom. (0/−1) lies 1.24 eV above the valence-band top and 0.21 eV below the conduction-band bottom.", "Counting from the valence-band top, the study from r²SCAN+rVV10's energies, in HSE06's gap of 1.2 eV, has (+1/0) at 0.14 eV; (0/−1) at 1.15 eV. That puts (+1/0) 1.02 eV and (0/−1) 0.00 eV below HSE06's conduction-band bottom.", "At a charge of +1, with one unpaired electron and 78% of the atoms' spin on one Ru, it has 2 Se at 2.73 Å and 6 In at 2.77 Å. At a charge of 0, it has 6 In at 2.71 Å and 2 Se at 2.76 Å. At a charge of −1, with one unpaired electron and 90% of the atoms' spin on one Ru, it has 6 In at 2.66 Å and 2 Se at 2.99 Å.", "At a charge of +2 it can rearrange, but the best such structure that was found misses being stable by 0.04 eV where it comes nearest: it has 6 Se at 2.62 to 2.68 Å and 1 In at 3.10 Å.", "In DD-RSH-CAM some of the charge is in a band at a charge of +3, so that state is left out.", "The defect's own relaxation in DD-RSH-CAM gained 0.02 eV at +4, 0.04 eV at +2, 0.02 eV at +1, 0.01 eV at 0, 0.10 eV at −1 and 0.02 eV at −2.", "At a charge of +1 the defect can capture an electron from the conduction-band bottom, which frees 1.00 eV. The atoms then move, by 3.4 amu^½ Å in mass-weighted distance, and give 0.25 eV to phonons, so the emission peaks at 0.74 eV. Of that relaxation, 0.07 eV is the correction for the cell's size, mostly for the ions' polarisation beyond it. The motion and its forces are only those within the cell. By the forces that set off that motion, the phonons' mean energy is 20 meV, and so the Huang–Rhys factor is 13. That makes the band 0.17 eV wide at half its height in the cold, and 0.28 eV at 300 K. The two states' parabolas cross 0.55 eV up, which is the classical barrier to capture without light. Any error in DD-RSH-CAM's gap passes into these energies. Stiff modes rule the phonons' mean energy, so the Huang–Rhys factor is a lower bound. This isn't the light of a transition within Ru's own d or f shells, which wasn't calculated. This hybrid's light, as it's calculated here, wasn't checked against measurement.", "Where Ru has a partly filled d or f shell, its levels are less sure, since its starting structures and spins come from semilocal functionals, and a hybrid too can misplace such a shell."]}, "run_times": ["HSE06 single point, with a search for lower states, in our DFT code, 2 runs (48 to 49 atoms): 263 s each on 8 vCPUs (AMD EPYC, Intel Xeon).", "HSE06 relaxation, with a search for lower states, in our DFT code, 8 runs (48 to 49 atoms): 224 to 1,575 s each on 8 vCPUs (AMD EPYC, Intel Xeon).", "HSE06 band edges of the host in our DFT code, 2 runs (4 atoms): 7 to 10 s each on 16 vCPUs (AMD EPYC, Intel Xeon).", "HSE06 relaxation of the host's own cell in our DFT code (4 atoms): 19 s on 8 vCPUs (Intel Xeon).", "DD-RSH-CAM single point, with a search for lower states, in our DFT code, 2 runs (48 to 49 atoms): 209 to 1,034 s each on 8 vCPUs (AMD EPYC, Intel Xeon).", "DD-RSH-CAM relaxation, with a search for lower states, in our DFT code, 8 runs (48 to 49 atoms): 335 to 4,814 s each on 8 vCPUs (AMD EPYC, Intel Xeon).", "DD-RSH-CAM band edges of the host in our DFT code, 2 runs (4 atoms): 15 to 27 s each on 16 vCPUs (Intel Xeon).", "DD-RSH-CAM relaxation of the host's own cell in our DFT code (4 atoms): 23 s on 8 vCPUs (Intel Xeon).", "HSE06 single point of a reference in our DFT code (2 atoms): 35 s on 8 vCPUs (AMD EPYC).", "r²SCAN+rVV10 single point, with a search for lower states, in our DFT code, 4 runs (48 to 49 atoms): 53 to 101 s each on 8 vCPUs (AMD EPYC).", "r²SCAN+rVV10 single point of a reference in our DFT code (2 atoms): 4 s on 8 vCPUs (AMD EPYC).", "G₀W₀ of the host in our DFT code (4 atoms): 77 s on 16 vCPUs (Intel Xeon).", "G₀W₀ of a doped supercell in our DFT code (49 atoms): 213 s on 16 vCPUs (Intel Xeon)."]}